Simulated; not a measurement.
{"formula": "Li4SrBr6", "space_group": "Cmcm", "property": "band gap", "method": {"name": "HSE06, without phonons or spin–orbit coupling, but for the values that name the coupling", "program": "dft"}, "notes": ["The change that spin–orbit coupling makes to the gap is from HSE06 made self-consistent with it.", "Coordinates of k are in the reciprocal axes of the conventional cell."], "structure": {"cell": {"a": 4.057, "b": 12.987, "c": 19.857}, "sites": [["Li", "8f", 0, 0.0962, 0.1206], ["Li", "8f", 0, 0.362, 0.0383], ["Sr", "4c", 0, 0.8381, 0.25], ["Br", "4a", 0, 0, 0], ["Br", "4c", 0, 0.1644, 0.25], ["Br", "8f", 0, 0.2753, 0.584], ["Br", "8f", 0, 0.4499, 0.1571]], "relaxed_in": "r²SCAN", "starting_structure": "a calculated one from the Alexandria database"}, "values": {"band_gap_eV": 5.66, "gap_type": "indirect", "valence_top_at": "Γ", "conduction_bottom_at": "zone-boundary point k = (0, 1, 0)", "least_direct_gap_eV": 5.78, "least_direct_gap_at": "zone-boundary point k = (0, 1, 0)", "band_gap_with_spin_orbit_eV": 5.49, "least_direct_gap_with_spin_orbit_eV": 5.69}, "ground_state": {"method": "r²SCAN", "program": "dft", "energy_above_hull_meV_per_atom": 17, "band_gap_eV": 5.04, "magnetic_order": "none"}, "notes_on_the_results": {"on_the_method": {"known_error": "In our tests on ten ionic halides to which it gave 4 to 6 eV, HSE06 was 1.1 to 2.6 eV narrower than the measured band gap."}}, "run_times": {"this_property": ["HSE06 single point with band energies (22 atoms, 15 k-points, bands at 5 k-points): 12 s on 16 vCPUs (AMD EPYC).", "r²SCAN+SOC single point with band energies (22 atoms, 15 k-points, with a search for the band edges over many further k-points): 14 s on 16 vCPUs (AMD EPYC).", "HSE06+SOC single point with band energies (22 atoms, 15 k-points, bands at 1 k-point): 67 s on 32 vCPUs (Intel Xeon).", "Together these used 43 vCPU-minutes."]}}